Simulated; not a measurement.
{"formula": "K2EuNb5O15", "space_group": "Pbam", "property": "Bader charges", "method": {"name": "r²SCAN, with Bader's analysis of the density", "program": "our DFT code", "known_error": "In our tests on over 100 crystals, our DFT code's and VASP's mean charges of an element differed by 0.01 e in the median, and by about 0.3 e at most, in perchlorates, where our DFT code's match a calculation with all the electrons."}, "notes": ["Sites are numbered by element in the order of the structure's list, and are given only where an element's atoms differ by 0.05 e or more.", "A Bader charge is not an oxidation state: in a salt it's usually smaller, and in an alloy it also counts how the atoms share the space.", "Our own script averages the atoms' charges, and gives any maximum of the density on a bond between two like atoms of a non-metal or metalloid to those atoms.", "The remaining notes are on the crystal's structure and ground state.", "r²SCAN puts Eu's filled 4f levels too high, which narrows the gap of a compound of divalent Eu or closes it, and its volume can be 5% too small. It also binds trivalent Eu too weakly, by about 0.6 eV for each Eu atom beyond its usual error, in our test against measurement.", "Beside the open 4f shell of trivalent Ce, Eu or Yb, the gap in r²SCAN usually opens at the 4f levels, and was 4 to 8 times too narrow in our tests on five oxides.", "r²SCAN can choose the wrong magnetic order, or give one to a crystal that really has none."], "caution": "The crystal's structure or ground state is in some doubt; see the notes after the results.", "structure": {"cell": {"a": 12.525, "b": 12.668, "c": 3.901}, "sites": [["K", "4g", 0.1652, 0.3228, 0], ["Eu", "2a", 0, 0, 0], ["Nb", "2d", 0, 0.5, 0.5], ["Nb", "4h", 0.0723, 0.7891, 0.5], ["Nb", "4h", 0.2154, 0.0785, 0.5], ["O", "2c", 0, 0.5, 0], ["O", "4g", 0.0837, 0.8129, 0], ["O", "4g", 0.1899, 0.0737, 0], ["O", "4h", 0.0045, 0.6547, 0.5], ["O", "4h", 0.0691, 0.1528, 0.5], ["O", "4h", 0.1128, 0.9499, 0.5], ["O", "4h", 0.1604, 0.4936, 0.5], ["O", "4h", 0.2151, 0.7145, 0.5]], "relaxed_in": "r²SCAN", "starting_structure": "a calculated one from the Materials Project"}, "values": {"mean_charges_e": {"K": 0.88, "Eu": 2.11, "Nb": 2.91, "O": -1.23}, "charges_of_unlike_sites_e": {"O1": -1.19, "O2": -1.24, "O3": -1.23, "O4": -1.19, "O5": -1.24, "O6": -1.28, "O7": -1.2, "O8": -1.23}, "mean_basin_volumes_Å3": {"K": 18.7, "Eu": 14.6, "Nb": 9.0, "O": 14.2}}, "ground_state": {"method": "r²SCAN", "program": "our DFT code", "energy_above_hull_meV_per_atom": 4, "magnetic_order": "ferromagnetic", "kind_of_order_is_decided_in_this_method": false}, "notes_on_the_results": {"notes": ["The remaining notes are on the crystal's structure and ground state.", "The crystal's relaxation began in space group P4/mbm with 46 atoms in the primitive cell, and didn't keep that symmetry.", "Its Eu has a moment of about 6 μB, which marks it as trivalent, or nearly so. The real trivalent ion has no moment in its ground state, since its orbital moment, which is left out here, cancels its spin. r²SCAN also puts its one empty majority-spin 4f level at or just above the Fermi level, which closes any real gap or makes it far too narrow.", "The magnetic order is undecided, since no other order was obtained on this structure."]}, "run_times": {"this_property": ["Our DFT code, r²SCAN single point with Bader charges (46 atoms, 90 k-points, spin-polarised): 2.4 min on 16 vCPUs (AMD EPYC)."]}}